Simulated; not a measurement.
{"formula": "CaAu2GeS4", "space_group": "I222", "property": "Pockels effect", "method": {"name": "r²SCAN perturbation theory for χ⁽²⁾, the Raman tensors and the Born charges, and r²SCAN+rVV10 finite displacements for the vibrations at Γ, in a clamped cell at 0 K and at low optical frequency", "program": "The DFT code, with our own scripts for combining those by Veithen, Gonze and Ghosez's formula", "known_error": "In our tests on three crystals whose gaps in r²SCAN are under 1.5 eV, CdSe's r was 0.9 times the measured one, GaAs's 1.4 times, and CuCl's had the wrong sign."}, "notes": ["r is in Voigt's notation, with x, y and z along a, b and c. Symmetry gives the entries that aren't listed, and all change sign in the inverted crystal.", "Each largest value is over all polarisations of the light and directions of the field. The field's sense, which isn't given, is the one that makes r positive, and its parts' signs follow that.", "A field E changes the refractive index n by −n³rE/2.", "The values leave out spin–orbit coupling.", "The remaining notes are on the crystal's structure and ground state.", "The gap in r²SCAN+rVV10 is typically 20 to 30% too narrow, by our tests."], "caution": "The crystal's structure or ground state is in some doubt; see the notes after the results.", "values": {"largest_r_pm_per_V": 2.08, "largest_n3r_pm_per_V": 29.6, "largest_n3r_over_the_permittivity_along_the_field_pm_per_V": 2.25, "of_the_largest_r": {"light_polarised": "at θ = 45° from z and φ = 90° from x", "field": "along a", "electrons_part_pm_per_V": 1.02, "ions_part_pm_per_V": 1.06, "clamped_permittivity_along_the_field": 13.3, "vibrations_that_give_most": [{"frequency_cm-1": 46, "part_pm_per_V": 3.2, "kinetic_energy": "55% on Au, 26% on Ca and 18% on S"}, {"frequency_cm-1": 65, "part_pm_per_V": -2.09, "kinetic_energy": "47% on Au, 41% on Ca and 13% on S"}]}, "of_the_largest_n3r_over_the_permittivity": {"light_polarised": "at θ = 46° from z and φ = 58° from x", "field": "at θ = 84° from z and φ = −139° from x", "refractive_index": 2.453, "r_pm_per_V": 1.72, "electrons_part_pm_per_V": 0.9, "ions_part_pm_per_V": 0.82, "clamped_permittivity_along_the_field": 11.2, "vibrations_that_give_most": [{"frequency_cm-1": 46, "part_pm_per_V": 2.05, "kinetic_energy": "55% on Au, 26% on Ca and 18% on S"}, {"frequency_cm-1": 65, "part_pm_per_V": -1.34, "kinetic_energy": "47% on Au, 41% on Ca and 13% on S"}]}, "r_pm_per_V": {"r41": 2.08, "r52": 0.99, "r63": -0.96}, "electrons_parts_pm_per_V": {"r41": 1.02, "r52": 0.84, "r63": 0.85}, "ions_parts_pm_per_V": {"r41": 1.06, "r52": 0.15, "r63": -1.81}, "refractive_indices_for_light_polarised": {"along a": 2.657, "along b": 2.413, "along c": 2.432}}, "structure": {"cell": {"a": 6.297, "b": 6.92, "c": 8.454}, "sites": [["Ca", "2a", 0, 0, 0], ["Au", "4h", 0.5, 0.2836, 0], ["Ge", "2d", 0, 0.5, 0], ["S", "8k", 0.1973, 0.3074, 0.1552]], "relaxed_in": "r²SCAN+rVV10", "starting_structure": "a calculated one from the Alexandria database"}, "ground_state": {"method": "r²SCAN+rVV10", "program": "dft", "energy_above_hull_meV_per_atom": 59, "magnetic_order": "none"}, "notes_on_the_results": {"notes": ["The electrons' response keeps r²SCAN's own gap, which is about 1.2 eV on its k-mesh, though a mesh can miss the band edges. The cell is clamped, as above its acoustic resonances, so the part that a piezoelectric strain adds is left out.", "An assumed error of 0.06 eV/Å² in the force constants could change the largest r by about 0.51 pm/V.", "The product n³r is largest for about the same light and field as r.", "An assumed error of 0.06 eV/Å² in the force constants could change the r in the largest n³r over the permittivity by about 0.36 pm/V.", "The remaining notes are on the crystal's structure and ground state.", "In a separate calculation of its elastic constants at 0 K, a strain lowered the structure's energy, so it came out mechanically unstable. These values are for it undistorted."]}, "run_times": {"this_property": ["r²SCAN DFPT Raman tensors and χ⁽²⁾ with their ground state (8 atoms, 4×4×4 k-mesh, 7×7×7 k-mesh for the density and further k-points of its own for the field's response): 4.9 min on 16 vCPUs (Intel Xeon).", "r²SCAN+rVV10 finite-difference Γ-point phonons with their ground state (8 atoms, 96 k-points): 55 s on 16 vCPUs (Intel Xeon).", "r²SCAN DFPT permittivity and Born charges with their ground state (8 atoms, 96 k-points, further k-points of its own for the field's response): 37 s on 16 vCPUs (Intel Xeon).", "Together these used 1.7 vCPU-hours."]}}